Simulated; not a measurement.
{"formula": "TlVCl4", "space_group": "I4_1/amd", "property": "electric field gradients and quadrupole couplings", "method": {"name": "r²SCAN+U+rVV10 (U = 1 eV on V)", "program": "dft", "known_error": "In our tests on 74 crystals, none a known magnet or with a U, 83 quadrupole couplings lay typically 10% from the measured ones, but small ones can be far off, and in four salts with nearly degenerate d orbitals Fe's Mössbauer splittings were mostly 1.6 to 3 times too large."}, "notes": ["The gradients are for atoms at rest. Vzz is the tensor's principal value of largest size. A coupling is the size of eQVzz/h, for the isotope's tabulated quadrupole moment Q (Stone, IAEA, INDC(NDS)-0833, 2021).", "Spin–orbit coupling is left out, which can move the gradients at and beside Tl. In our tests it moved some heavy elements' by next to nothing, and Bi's in Bi₂Se₃ by over half.", "We haven't compared a gradient at Tl with measurement, so the known error doesn't cover it.", "The gradients are those of the magnetic state, whose order, uneven filling of the orbitals or slight distortion can give a site a gradient or an asymmetry that the structure's symmetry forbids. Where it makes a site's atoms differ, the largest is given. An NQR line leaves out the hyperfine field of that order, which would split it.", "The remaining notes are on the crystal's structure and ground state.", "In our tests on five chlorides and bromides, the gap in r²SCAN with a U was up to 1.5 eV too narrow.", "r²SCAN+U+rVV10 can choose the wrong magnetic order, or give one to a crystal that really has none."], "caution": "The crystal's structure or ground state is in some doubt; see the notes after the results.", "structure": {"origin_choice": 2, "cell": {"a": 9.773, "c": 8.25}, "sites": [["Tl", "4a", 0, 0.75, 0.125], ["V", "4b", 0, 0.25, 0.375], ["Cl", "16h", 0, 0.0687, 0.2096]], "relaxed_in": "r²SCAN+U+rVV10 (U = 1 eV on V)", "starting_structure": "a calculated one from the Alexandria database"}, "values": {"sites": {"Tl": {"Vzz_1e21_V_per_m2": -3.17, "asymmetry": 0.0}, "V": {"Vzz_1e21_V_per_m2": -1.54, "asymmetry": 0.0, "isotope": "51V", "quadrupole_coupling_size_MHz": 1.93, "highest_NQR_line_MHz": 0.414}, "Cl": {"Vzz_1e21_V_per_m2": 8.99, "asymmetry": 0.29, "Vzz_axis": "towards a neighbouring V", "isotope": "35Cl", "quadrupole_coupling_size_MHz": 17.8, "highest_NQR_line_MHz": 9.01}}}, "ground_state": {"method": "r²SCAN+U+rVV10", "program": "dft", "energy_above_hull_meV_per_atom": 122, "magnetic_order": "antiferromagnetic", "kind_of_order_is_decided_in_this_method": false}, "notes_on_the_results": {"notes": ["By Löwdin's projections, Cl's p orbital along the axis of Vzz holds 1.69 electrons, and the two across it 1.88 each on average. These counts move charge from anions to cations, so they compare only between sites with like neighbours, and to about 0.03 electron. In our tests an imbalance of under 0.2 electron followed the gradient poorly.", "The remaining notes are on the crystal's structure and ground state.", "The magnetic order is undecided, since the lowest states are too close to rank with confidence.", "The gap depends on the order: in r²SCAN+U+rVV10 and on the same k-points, another state, with a net moment of 2.0 μB per formula unit, has a gap that is 0.25 eV narrower.", "The electrons with a U may settle in several states, and this is the lowest that a search found in this cell."]}, "run_times": {"this_property": ["r²SCAN+U+rVV10 single point with electric field gradients (12 atoms, 5×5×5 k-mesh, spin-polarised): 41 s on 16 vCPUs (Intel Xeon).", "r²SCAN+U+rVV10 single point (12 atoms, 5×5×5 k-mesh, spin-polarised): 37 s on 16 vCPUs (Intel Xeon).", "Together these used 21 vCPU-minutes."]}}